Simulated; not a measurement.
{"formula": "NaMnAlF6", "space_group": "P-31c", "property": "magnetic ordering temperature, exchange couplings and magnons", "method": {"name": "r²SCAN+U (U = 1.7 eV on Mn) fit to collinear orders' energies, with a classical Monte Carlo", "program": "The DFT code and UppASD 6.0.2", "known_error": "On oxides and fluorides with a U it was mostly too low, and came within a quarter of the measured ordering temperature for 7 of 9 in our first test but only 1 of 11 in a second, where it gave 0.1 to 2 times the measured one, and it was far too high for a ferromagnetic iodide."}, "notes": ["These values belong to the calculated collinear order, which may well not be the real one, and another order would have others.", "The couplings are from the energies of collinear orders, with the relaxed crystal held. 11 runs were made, in cells of up to 36 atoms. The k-meshes have 24 to 48 points.", "The magnons are from linear spin-wave theory without anisotropy.", "The Curie–Weiss temperature is much rougher than an ordering temperature, and can have the wrong sign where couplings compete.", "A coupling's neighbours are the number of such pairs that an atom of its first site has, on average.", "With the same couplings, quantum spins S would have mean-field and Curie–Weiss temperatures (S + 1)/S times as large as these classical ones.", "With a U the couplings and magnons may still be too strong. Classical spins order too low, which can hide that in the temperature.", "The remaining notes are on the crystal's structure and ground state.", "In our tests on five chlorides and bromides, the gap in r²SCAN with a U was up to 1.5 eV too narrow. We have tested no fluoride, whose gap may be several eV too narrow.", "r²SCAN+U can choose the wrong magnetic order, or give one to a crystal that really has none."], "caution": "The crystal's structure or ground state is in some doubt; see the notes after the results.", "structure": {"cell": {"a": 5.234, "c": 8.795}, "sites": [["Na", "2c", "1/3", "2/3", 0.25], ["Mn", "2b", 0, 0, 0], ["Al", "2d", "2/3", "1/3", 0.25], ["F", "12i", 0.0589, 0.3723, 0.6321]], "relaxed_in": "r²SCAN+U (U = 1.7 eV on Mn)", "starting_structure": "a calculated one from the Alexandria database"}, "values": {"neel_temperature_K": 1.7, "mean_field_temperature_K": 2.1, "curie_weiss_temperature_K": -1.0, "model_keeps_the_order": true, "magnon_bandwidth_meV": 0.24, "fastest_magnon_speed_km_per_s": 0.11, "slowest_magnon_speed_km_per_s": 0.09, "mean_spins_with_what_they_induce_μB": {"Mn": 5.0}, "chief_couplings": [{"pair": "Mn–Mn", "distance_Å": 4.4, "neighbours": 2, "spins": "opposed", "J_meV": -0.07}, {"pair": "Mn–Mn", "distance_Å": 5.23, "neighbours": 6, "spins": "parallel", "J_meV": 0.02}, {"pair": "Mn–Mn", "distance_Å": 6.84, "neighbours": 6, "spins": "opposed", "J_meV": -0.04}, {"pair": "Mn–Mn", "distance_Å": 8.79, "neighbours": 2, "spins": "parallel", "J_meV": 0.0}]}, "ground_state": {"method": "r²SCAN+U", "program": "dft", "energy_above_hull_meV_per_atom": 18, "magnetic_order": "antiferromagnetic", "kind_of_order_is_decided_in_this_method": false}, "notes_on_the_results": {"notes": ["They are fitted to E = −Σ J e·e over pairs of unit vectors, so a positive J favours parallel spins. There are 4 couplings, out to 8.8 Å, which take in those of longer bonds. The fit has no separate term for one bond within that reach, at 6.84 Å, so its coupling is either missing or taken in by others. The fit misses the energies by 0.00 meV per spin, where those energies span 0.40 meV per spin.", "All of one atom's couplings add up to: Mn +0.53 meV. In such a sum each counts as positive where it favours this order. In the model, parallel spins lie 0.40 meV per spin above this order, with the structure held.", "In the model this order is stable against every small turn, so no spiral, canting or other order lies lower.", "The remaining notes are on the crystal's structure and ground state.", "The magnetic order is undecided, since the lowest states are too close to rank with confidence.", "The gap depends on the order: in r²SCAN+U and on the same k-points, another state, with a net moment of 5.0 μB per formula unit, has a gap that is 0.42 eV narrower."]}, "run_times": {"this_property": ["r²SCAN+U single point, 2 runs (18 atoms, 48 k-points, spin-polarised): 12 s each on 4 vCPUs (Intel Xeon).", "r²SCAN+U single point, 9 runs (36 atoms, spin-polarised): from 10 s to 26 s (both of those: 24 k-points) on 16 vCPUs (Intel Xeon), summing to 2.6 min.", "UppASD, classical Heisenberg Monte Carlo temperature scan with the model's ground state and spin waves (2 spins and 16 couplings per cell, supercells of some thousands of spins): 15 s on 16 vCPUs (Intel Xeon).", "Together these used 47 vCPU-minutes."]}}